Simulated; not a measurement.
{"subject": "A step of wet etching: the Si–Si bond of Si(SiH₃)(SnH₃)(OH)–SiH₃, attacked in water by peracetic acid, as an oxidant, with 3 further water molecules", "context": "The cluster is a free molecule that stands for one site of SiGeSn, with no lattice to hold it. The etchant is met in mixtures of HF, H₂O₂ and acetic acid. Clusters and etchants are crossed systematically, so this needn't be a workable etch, and one step's rate isn't a film's etch rate.", "cluster_smiles": "O[Si:1]([SiH3])([SnH3])[SiH3:2]", "etchant_smiles": "[OH:3][O:4]C(C)=O", "numbered_atoms": "1 is the centre, 2 leaves it, and 3 or an atom like it attacks, and parts from 4. Protons on N, O, S and halogens are free to move, so the names are of the starting forms.", "total_charge": 0, "method": {"search": "A learned potential (OrbMol-v2), with a correction for the solvent that we fitted to DFT, searched at random for the complexes, intermediates and saddles, with protons passing directly or by way of the other molecules. It kept only paths on which the named etchant breaks the named bond, though a water may bind the centre too, and which leave the cluster's other bonds whole. So an attack by another of the molecules, on another bond or on a capping group may be faster. Most of that search ran on a quicker network that we taught to copy the potential, which then refined the lowest. All structures are closed shells, so no path by way of radicals, or of the solid's own electrons and holes, was searched.", "structures_and_vibrations": "B3LYP-D4 in PySCF, in a C-PCM continuum of water with SMD's radii (but at least 2 Å for metals), then converged the lowest candidates, followed each saddle downhill to both its ends by relaxations in short steps, and gave the vibrations, by differences of its forces. Its basis is def2-SVP on H to F, and def2-TZVP on heavier atoms without the main groups' f functions, with diffuse functions on N, chalcogens and halogens. Every structure, vibration and energy here is from DFT or beyond. ", "energies": "Final energies are single points by PySCF, in the def2-TZVPD basis with density fitting, in SMD's continuum of water at 25 °C, with SMD18's radii for Br and I and at least 2 Å for each metal. Elements past Kr have def2's scalar-relativistic core potentials, and there is no other relativity, no spin–orbit coupling and no counterpoise correction. The second continuum is C-PCM, with 1.2 times the van der Waals radii (1.32 Å for H, and at least 2.4 Å for metals) and no surface tensions. The values in a vacuum are on the same structures. There most ions with two or more negative charges don't bind their last electrons, which only the basis holds in. CCSD(T) is a composite estimate of its basis limit in a vacuum, with ωB97M-V's solvation energy added: Hartree–Fock in quadruple zeta, MP2's correlation extrapolated from triple and quadruple zeta (both by PySCF), and Psi4's DLPNO-CCSD(T) less its local MP2 in triple zeta, with its normal cut-offs, but for a tight one on pairs and looser ones on triples. The bases are jun-cc-pV(n+d)Z for H, B to F and Al to Cl, cc-pwCVnZ for the d block, and aug-cc-pwCVnZ less its highest diffuse shell for the heavier p block, with core potentials from Cu on. The d block's outer cores and the heavier p block's d shells are correlated, and other cores are frozen. On 14 small reactions of ours, the local approximation was 0.014 eV (0.6% of their mean size) from canonical CCSD(T) on average, and at most 0.04 eV (3%), and bound every complex a little too weakly.", "charges_and_bond_orders": "Charges, Wiberg's bond orders (both in intrinsic atomic orbitals) and frontier levels are ωB97M-V's in SMD. Atoms are numbered by their lines in that point's own structure, and angles are in degrees.", "free_energies": "A free energy adds to each method's energy the zero-point and thermal terms of a rigid rotor and harmonic oscillator, with Grimme's free-rotor entropy for soft modes, at 1 mol/L. Each state is the lowest arrangement that was found for it, with no symmetry number or entropy of conformers, so values are for one bond. Changes of conformer and of hydrogen bonds, the moves of protons away from an intermediate's centre or within the reactants' and products' complexes, and a metal's uptake of water are all taken to be fast.", "barriers_and_rates": "The barrier is the largest rise in free energy along the path, from the separate reactants, their complex, or any intermediate that is reached before that rise's top. B3LYP-D4, with estimated thermal terms, judges which minima off the path are so reached. But where such a minimum seemed deep enough to raise the barrier, and its way in lay within about 30 kJ/mol of that top, ωB97M-V at 25 °C settles it for all methods. Every method's barrier is along the path that is lowest by ωB97M-V, which needn't be its own lowest. Rates are Eyring's, with no tunnelling or recrossing. The continuum is that of pure water at 25 °C at every temperature, which is a rough stand-in for a hot or concentrated bath, and its own entropy is counted in the energy. Bringing molecules together costs a gas's entropy here, so a barrier from the separate reactants probably grows too fast with temperature, by roughly 15 kJ/mol in 100 K, and these rates give no reliable activation energy."}, "known_errors": "These calculations missed their check against measurements, in every method. On 31 measured rates of molecules in water, ωB97M-V's barriers are 13 kJ/mol (17%) off on average, which is over a hundredfold in rate. It orders 49 of 53 clearly different pairs of molecules' rates rightly, but its differences are about as far off as the measured ones are large. Against 19 etch rates of Si, Ge and their compounds, each taken as one site's barrier, it's 27 kJ/mol (30%) off, and orders only 16 of 21 clear pairs rightly, so it doesn't predict selectivities. Its 22 activation energies are 30 kJ/mol (51%) too low on average. No molecule tested an oxidation, fluoride's attack on Si, or any bond of Si or Ge but Si–O, and nothing tested HfO₂, ZrO₂, a low-k film or any III–V compound but AlN. For Si–Si and Si–H bonds, ωB97M-V's barriers are 4 kJ/mol (5%) off on average against five etch rates of silicon, in baths with no oxidant. In our oxidations by peroxides, ωB97M-V is on average 14 kJ/mol (about 12% of the barrier) above CCSD(T) at 100 highest saddles whose O–O is over 1.7 Å, by up to 49, but on average level with it at 292 shorter ones. So a barrier with a long O–O is probably too high, and its choice between two mechanisms with unlike O–O lengths is unreliable. The products' complex is the lowest oxidised form that was found, which may lie further steps beyond the last saddle. In our own tests, three new searches in place of the one, with an earlier and less thorough way of following them up, moved 102 barriers by 4 kJ/mol (6%) on average, 13 of them by over 10, and by at most 26. Converging and vibrating the structures again in a triple-zeta basis on every atom moved 21 smaller cases' barriers by 1.2 kJ/mol (1.4%) on average, and by at most 4. The forces leave out the grid's response. Adding it, on a finer grid, moved 34 structures' free energies by 0.3 kJ/mol on average (0.4% of a typical barrier), and by at most 3.", "separate_reactants": {"about": "The zero of every level is the cluster alone at 1 mol/L, and the etchant together with its waters at 1 mol/L, each in the continuum.", "cluster": {"centre": "Si2", "centre's_charge": 0.45, "centre's_neighbours": [{"atoms": "Si2–Si4", "group": "SiH₃, which leaves", "length_ang": 2.353, "bond_order": 0.96, "charge": 0.36}, {"atoms": "Si2–O1", "group": "OH", "length_ang": 1.682, "bond_order": 0.74, "charge": -0.9, "hydrogen_bonds_accepted": 0, "angle_from_the_leaving_atom": 111}, {"atoms": "Si2–Si3", "group": "SiH₃", "length_ang": 2.345, "bond_order": 0.98, "charge": 0.39, "angle_from_the_leaving_atom": 110}, {"atoms": "Si2–Sn5", "group": "SnH₃", "length_ang": 2.595, "bond_order": 0.92, "charge": 0.49, "angle_from_the_leaving_atom": 109}], "highest_filled_eV": -8.89, "lowest_empty_eV": 0.671}, "etchant_with_its_waters": {"molecules": "C₂H₄O₃ + 3 H₂O", "highest_filled_eV": -11.032}}, "mechanism": "oxidation in several steps", "lowest_path_found": [{"point": "the reactants' complex", "molecules": "Si₃SnH₁₀O + C₂H₄O₃ + 3 H₂O", "free_energy_at_25_C_kJ_per_mol": {"ωB97M-V": 19.4, "PBE0-D3(BJ)": 15.5, "r²SCAN-D4": 19.2, "LC-ωPBE-D3(BJ)": 17.2, "ωB97M-V in C-PCM": 31.9}, "energy_without_thermal_terms_by_ωB97M-V_kJ_per_mol": -41.9, "centre": "Si2", "centre's_charge": 0.44, "centre's_neighbours": [{"atoms": "Si2–Si5", "group": "SiH₃, which leaves", "length_ang": 2.349, "bond_order": 0.98, "charge": 0.39}, {"atoms": "Si2–O1", "group": "OH", "length_ang": 1.677, "bond_order": 0.74, "charge": -0.88, "hydrogen_bonds_accepted": 1, "angle_from_the_leaving_atom": 108}, {"atoms": "Si2–Si3", "group": "SiH₃", "length_ang": 2.352, "bond_order": 0.96, "charge": 0.37, "angle_from_the_leaving_atom": 110}, {"atoms": "Si2–Sn4", "group": "SnH₃", "length_ang": 2.598, "bond_order": 0.92, "charge": 0.47, "angle_from_the_leaving_atom": 109}]}, {"point": "saddle 1", "what": "Between the two ends of its descents, Si2–O6 forms, H30 moves from O6 to O12 and H31 moves from O12 to O13.", "unstable_mode_per_cm": "114i", "that_mode_mostly_changes": ["Si2–O6", "O6–H30"], "free_energy_at_25_C_kJ_per_mol": {"ωB97M-V": 71.5, "PBE0-D3(BJ)": 66.9, "r²SCAN-D4": 56.8, "LC-ωPBE-D3(BJ)": 76.9, "ωB97M-V in C-PCM": 76.1}, "energy_without_thermal_terms_by_ωB97M-V_kJ_per_mol": 11.7, "centre": "Si2", "centre's_charge": 0.62, "centre's_neighbours": [{"atoms": "Si2–Si5", "group": "SiH₃, which leaves", "length_ang": 2.35, "bond_order": 0.93, "charge": 0.34}, {"atoms": "Si2–O1", "group": "OH", "length_ang": 1.689, "bond_order": 0.7, "charge": -0.88, "hydrogen_bonds_accepted": 1, "angle_from_the_leaving_atom": 121}, {"atoms": "Si2–Si3", "group": "SiH₃", "length_ang": 2.345, "bond_order": 0.95, "charge": 0.36, "angle_from_the_leaving_atom": 118}, {"atoms": "Si2–Sn4", "group": "SnH₃", "length_ang": 2.715, "bond_order": 0.76, "charge": 0.28, "angle_from_the_leaving_atom": 93}, {"atoms": "Si2–O6", "group": "O(O)", "length_ang": 2.093, "bond_order": 0.28, "charge": -0.49, "hydrogen_bonds_accepted": 1, "angle_from_the_leaving_atom": 85}], "other_changing_bonds": [{"atoms": "O6–H30", "length_ang": 1.427, "bond_order": 0.25}, {"atoms": "O12–H30", "length_ang": 1.064, "bond_order": 0.58}, {"atoms": "O12–H31", "length_ang": 1.061, "bond_order": 0.59}, {"atoms": "O13–H31", "length_ang": 1.437, "bond_order": 0.24}]}, {"point": "intermediate 1", "what": "an adduct", "molecules": "Si₃SnC₂H₁₃O₄⁻ + H₃O⁺ + 2 H₂O", "free_energy_at_25_C_kJ_per_mol": {"ωB97M-V": 64.2, "PBE0-D3(BJ)": 63.8, "r²SCAN-D4": 48.7, "LC-ωPBE-D3(BJ)": 81.4, "ωB97M-V in C-PCM": 69.0}, "energy_without_thermal_terms_by_ωB97M-V_kJ_per_mol": 0.1, "centre": "Si2", "centre's_charge": 0.84, "centre's_neighbours": [{"atoms": "Si2–Si5", "group": "SiH₃, which leaves", "length_ang": 2.337, "bond_order": 0.94, "charge": 0.34}, {"atoms": "Si2–O1", "group": "OH", "length_ang": 1.697, "bond_order": 0.67, "charge": -0.84, "hydrogen_bonds_accepted": 1, "angle_from_the_leaving_atom": 117}, {"atoms": "Si2–Si3", "group": "SiH₃", "length_ang": 2.345, "bond_order": 0.93, "charge": 0.35, "angle_from_the_leaving_atom": 120}, {"atoms": "Si2–Sn4", "group": "SnH₃", "length_ang": 3.08, "bond_order": 0.45, "charge": 0.02, "angle_from_the_leaving_atom": 84}, {"atoms": "Si2–O6", "group": "O(O)", "length_ang": 1.785, "bond_order": 0.5, "charge": -0.51, "hydrogen_bonds_accepted": 1, "angle_from_the_leaving_atom": 101}]}, {"point": "saddle 2", "what": "Between the two ends of its descents, Si5–O6 forms, Si2–Si5 breaks, O6–O7 breaks, H14 moves from O1 to O10 and H28 moves from O11 to O1.", "unstable_mode_per_cm": "454i", "that_mode_mostly_changes": ["O6–O7", "Si5–O6"], "free_energy_at_25_C_kJ_per_mol": {"ωB97M-V": 84.7, "PBE0-D3(BJ)": 69.1, "r²SCAN-D4": 40.5, "LC-ωPBE-D3(BJ)": 106.6, "ωB97M-V in C-PCM": 93.8}, "energy_without_thermal_terms_by_ωB97M-V_kJ_per_mol": 27.1, "centre": "Si2", "centre's_charge": 0.81, "centre's_neighbours": [{"atoms": "Si2–Si5", "group": "SiH₃, which leaves", "length_ang": 2.397, "bond_order": 0.8, "charge": 0.38}, {"atoms": "Si2–O1", "group": "OH", "length_ang": 1.703, "bond_order": 0.66, "charge": -0.85, "hydrogen_bonds_accepted": 1, "angle_from_the_leaving_atom": 123}, {"atoms": "Si2–Si3", "group": "SiH₃", "length_ang": 2.347, "bond_order": 0.93, "charge": 0.32, "angle_from_the_leaving_atom": 121}, {"atoms": "Si2–Sn4", "group": "SnH₃", "length_ang": 2.81, "bond_order": 0.63, "charge": 0.21, "angle_from_the_leaving_atom": 87}, {"atoms": "Si2–O6", "group": "O(O)", "length_ang": 1.762, "bond_order": 0.54, "charge": -0.56, "hydrogen_bonds_accepted": 0, "angle_from_the_leaving_atom": 77}], "other_changing_bonds": [{"atoms": "O1–H28", "length_ang": 1.531, "bond_order": 0.18}, {"atoms": "Si5–O6", "length_ang": 2.629, "bond_order": 0.12}, {"atoms": "O6–O7", "length_ang": 1.624, "bond_order": 0.76}, {"atoms": "O11–H28", "length_ang": 1.027, "bond_order": 0.65}]}, {"point": "the products' complex", "molecules": "Si₃SnH₁₀O₂ + C₂H₄O₂ + 3 H₂O", "free_energy_at_25_C_kJ_per_mol": {"ωB97M-V": -505.9, "PBE0-D3(BJ)": -480.6, "r²SCAN-D4": -488.5, "LC-ωPBE-D3(BJ)": -498.0, "ωB97M-V in C-PCM": -500.6}, "energy_without_thermal_terms_by_ωB97M-V_kJ_per_mol": -571.6, "centre": "Si2", "centre's_charge": 1.01, "centre's_neighbours": [{"atoms": "Si2–Si5", "group": "SiH₃(O), which leaves", "length_ang": 3.176, "bond_order": 0, "charge": 1.02}, {"atoms": "Si2–O1", "group": "OH", "length_ang": 1.655, "bond_order": 0.78, "charge": -0.89, "hydrogen_bonds_accepted": 1}, {"atoms": "Si2–Si3", "group": "SiH₃", "length_ang": 2.352, "bond_order": 0.94, "charge": 0.34}, {"atoms": "Si2–Sn4", "group": "SnH₃", "length_ang": 2.596, "bond_order": 0.9, "charge": 0.44}, {"atoms": "Si2–O6", "group": "O(Si)", "length_ang": 1.647, "bond_order": 0.71, "charge": -1.01, "hydrogen_bonds_accepted": 0}], "imaginary_modes_counted_as_real_per_cm": ["14i"]}], "barrier": {"at_25_C_kJ_per_mol": {"ωB97M-V": 84.7, "PBE0-D3(BJ)": 69.1, "r²SCAN-D4": 56.8, "LC-ωPBE-D3(BJ)": 106.6, "ωB97M-V in C-PCM": 93.8}, "range_over_the_methods_kJ_per_mol": 49.8, "that_range_as_percent_of_ωB97M-V's_barrier": 59, "by_ωB97M-V_it_runs": "from the separate reactants to saddle 2", "its_parts_by_ωB97M-V_kJ_per_mol": {"energy_in_a_vacuum": 75.3, "the_continuum": -48.3, "zero_point_energy": 1.0, "thermal_enthalpy": -0.5, "minus_T_times_entropy": 57.1}, "the_same_rise_by_the_structures'_B3LYP-D4_kJ_per_mol": 70.6}, "rates": [{"celsius": 25, "barrier_by_ωB97M-V_kJ_per_mol": 84.7, "log10_of_the_rate_per_second_with_1_mol_per_L_of_etchant": {"ωB97M-V": -2.0, "PBE0-D3(BJ)": 0.7, "r²SCAN-D4": 2.8, "LC-ωPBE-D3(BJ)": -5.9, "ωB97M-V in C-PCM": -3.6}, "log10_of_the_dilute_rate_constant_from_the_separate_reactants_by_ωB97M-V_L_per_mol_s": -2.0}, {"celsius": 80, "barrier_by_ωB97M-V_kJ_per_mol": 95.6, "log10_of_the_rate_per_second_with_1_mol_per_L_of_etchant": {"ωB97M-V": -1.3, "PBE0-D3(BJ)": 1.0, "r²SCAN-D4": 2.8, "LC-ωPBE-D3(BJ)": -4.5, "ωB97M-V in C-PCM": -2.6}}], "net_reaction": {"about": "That bond's reaction with the neutral reagent, between separate molecules in the continuum with no explicit water, each at 1 mol/L but for water, which is pure. The path's own products may differ from these, as by taking up water. Against eight measured equilibria, ωB97M-V's net reactions are 28 kJ/mol (109%) too favourable for the four in which HF replaces a borate's OH, and 6 (47%) off on average for the rest.", "smiles": "CC(=O)OO + O[Si]([SiH3])([SiH3])[SnH3] >> CC(=O)O + O[Si]([SiH3])([SnH3])O[SiH3]", "free_energy_at_25_C_kJ_per_mol": {"ωB97M-V": -518.4, "PBE0-D3(BJ)": -487.8, "r²SCAN-D4": -494.9, "LC-ωPBE-D3(BJ)": -507.9, "CCSD(T)": -523.1, "ωB97M-V in C-PCM": -518.7}, "energy_without_thermal_terms_by_ωB97M-V_kJ_per_mol": -526.4}, "other_saddles_or_held_points": {"about": "These are the structures' own B3LYP-D4 energies, with no thermal terms, above the reactants' complex. None is on the paths above.", "list": [{"between": ["the reactants' complex", "the products' complex"], "is_a_saddle": true, "energy_kJ_per_mol": 71.6, "changing_bonds_ang": ["Si–Si 2.41", "Si–O 1.92", "Si–O 2.65", "O–O 1.60", "O–H 1.58"]}, {"between": ["an adduct", "a side reaction's product"], "is_a_saddle": true, "energy_kJ_per_mol": 75.9, "changing_bonds_ang": ["Si–Si 2.40", "Si–O 1.84", "Si–O 2.66", "O–O 1.59", "O–H 1.56"]}, {"between": ["the products' complex", "an adduct"], "is_a_saddle": true, "energy_kJ_per_mol": 77.7, "changing_bonds_ang": ["Si–Si 2.42", "Si–O 1.86", "Si–O 2.58", "O–O 1.58", "O–H 1.56"]}]}, "starts_in_the_search": 7536, "series": ["Si(SiH₃)(OH)R–SiH₃, in which what changes is the group R on the centre", "Si(SiH₃)(SnH₃)(OH)–SiH₃ with each etchant"], "structures_ang": {"the separate cluster": ["O 1.414 1.613 0.447", "Si 0.271 0.422 0.126", "Si -1.007 0.221 2.083", "Si -1.113 1.021 -1.680", "Sn 1.419 -1.844 -0.406", "H 2.071 1.806 -0.241", "H -0.157 -0.187 3.232", "H -1.680 1.503 2.425", "H -2.046 -0.820 1.862", "H -1.848 2.286 -1.410", "H -2.104 -0.064 -1.911", "H -0.313 1.202 -2.921", "H 0.260 -3.073 -0.717", "H 2.404 -2.367 0.903", "H 2.428 -1.717 -1.792"], "the reactants' complex": ["O -1.419 -0.143 -0.654", "Si -0.028 0.193 -1.530", "Si 0.015 -1.080 -3.507", "Sn 2.095 -0.373 -0.145", "Si -0.023 2.481 -2.066", "O -2.239 1.355 1.329", "O -1.136 2.266 1.330", "C -0.208 1.988 2.274", "C 0.927 2.960 2.186", "O -0.295 1.060 3.051", "O 0.544 -3.983 -0.547", "O -1.206 -1.608 3.010", "O -1.583 -2.490 0.437", "H 1.342 -3.428 -0.534", "H -1.108 -0.730 -4.419", "H -0.073 -2.534 -3.200", "H 1.297 -0.827 -4.219", "H 2.726 -1.923 -0.571", "H 1.775 -0.415 1.539", "H 3.359 0.760 -0.419", "H -1.400 2.954 -2.372", "H 0.541 3.319 -0.980", "H 0.820 2.663 -3.280", "H -1.497 -1.082 -0.272", "H 0.630 3.894 1.695", "H 1.315 3.151 3.196", "H 1.723 2.483 1.589", "H 0.345 -4.086 -1.492", "H -2.031 -1.663 3.515", "H -0.993 -0.651 2.980", "H -0.811 -3.030 0.148", "H -1.986 0.763 0.550", "H -1.417 -2.244 1.380"], "saddle 1": ["O -0.547 1.267 0.059", "Si 0.302 0.414 -1.127", "Si 2.507 1.005 -1.661", "Sn -0.826 1.990 -3.028", "Si -0.577 -1.550 -2.071", "O 0.984 -0.856 0.390", "O 2.034 -0.422 1.287", "C 1.617 0.287 2.347", "C 2.754 0.614 3.265", "O 0.453 0.611 2.521", "O -3.210 0.634 0.128", "O -0.512 -2.391 1.661", "O -2.898 -1.696 1.406", "H -3.512 0.528 -0.787", "H 2.804 2.365 -1.130", "H 2.616 1.072 -3.145", "H 3.563 0.081 -1.166", "H -0.590 1.590 -4.707", "H -0.331 3.661 -2.981", "H -2.561 2.126 -2.923", "H -2.054 -1.421 -2.201", "H -0.006 -1.629 -3.444", "H -0.294 -2.838 -1.381", "H -0.321 0.999 0.979", "H 2.568 0.114 4.228", "H 3.719 0.287 2.859", "H 2.760 1.700 3.439", "H -2.277 0.951 0.052", "H -0.432 -3.276 1.264", "H 0.130 -1.734 1.124", "H -1.519 -2.076 1.548", "H -3.031 -0.833 0.918", "H -3.312 -1.575 2.275"], "intermediate 1": ["O 0.828 -1.211 0.901", "Si -0.788 -0.723 0.718", "Si -2.280 -2.003 -0.561", "Sn -1.467 -2.769 2.918", "Si -1.604 0.846 2.245", "O -0.424 0.319 -0.685", "O 0.583 1.314 -0.333", "C 0.461 2.475 -1.003", "C -0.728 2.689 -1.874", "O 1.379 3.264 -0.829", "O 3.661 1.647 -0.246", "O 2.775 -0.712 -0.746", "O 1.179 -0.657 -2.757", "H 1.023 -1.823 1.626", "H -1.772 -3.394 -0.684", "H -2.515 -1.485 -1.940", "H -3.584 -2.028 0.151", "H -2.366 -2.290 4.363", "H -0.086 -3.515 3.743", "H -2.358 -4.258 2.575", "H -3.015 0.494 2.557", "H -0.823 0.820 3.511", "H -1.584 2.245 1.728", "H 4.399 1.914 -0.818", "H -0.712 1.960 -2.699", "H -1.651 2.514 -1.302", "H -0.701 3.709 -2.272", "H 3.139 0.234 -0.562", "H 2.948 2.303 -0.411", "H 2.067 -0.909 -0.044", "H 2.245 -0.674 -1.625", "H 0.429 -0.323 -2.217", "H 1.342 0.027 -3.426"], "saddle 2": ["O 0.439 1.077 -0.738", "Si 1.303 0.292 0.502", "Si 0.037 -1.051 1.951", "Sn 0.852 2.578 2.072", "Si 3.640 0.656 0.889", "O 2.076 -0.917 -0.521", "O 1.138 -1.988 -1.302", "C 0.738 -1.587 -2.492", "C 0.060 -2.690 -3.263", "O 0.899 -0.453 -2.936", "O -2.115 1.090 -0.751", "O -2.537 -1.430 -1.106", "O -3.015 1.929 1.506", "H 0.647 0.685 -1.622", "H 0.607 -0.907 3.320", "H -1.375 -0.582 2.008", "H 0.015 -2.503 1.614", "H 0.898 4.090 1.195", "H -0.746 2.691 2.801", "H 1.833 2.958 3.467", "H 3.934 2.053 0.462", "H 3.793 0.578 2.369", "H 4.673 -0.227 0.286", "H -2.236 2.218 2.024", "H -0.810 -2.274 -3.789", "H 0.778 -3.060 -4.013", "H -0.240 -3.522 -2.615", "H -1.090 1.147 -0.720", "H -2.481 1.403 0.155", "H -3.330 -1.633 -1.629", "H -2.337 0.100 -0.867", "H -2.650 -1.923 -0.277", "H -3.398 1.201 2.022"], "the products' complex": ["O -1.915 0.557 -0.124", "Si -1.257 -0.870 -0.645", "Si -2.421 -1.495 -2.591", "Sn -1.358 -2.668 1.224", "Si 1.630 -0.923 -1.967", "O 0.323 -0.597 -1.023", "O 0.871 1.598 1.827", "C 1.746 0.784 1.532", "C 1.926 -0.535 2.222", "O 2.604 1.006 0.556", "O -0.715 2.712 -1.438", "O -1.689 1.022 2.485", "O 1.930 3.058 -0.893", "H -1.887 0.751 0.859", "H -3.859 -1.700 -2.276", "H -2.306 -0.451 -3.647", "H -1.870 -2.769 -3.125", "H -1.379 -2.000 2.810", "H -2.768 -3.643 1.077", "H -0.003 -3.723 1.136", "H 2.227 0.347 -2.435", "H 2.625 -1.700 -1.194", "H 1.194 -1.721 -3.142", "H 2.022 3.902 -0.425", "H 1.630 -1.335 1.526", "H 1.304 -0.589 3.123", "H 2.986 -0.690 2.472", "H -1.173 2.000 -0.936", "H -1.257 3.505 -1.308", "H -1.759 0.156 2.919", "H -0.719 1.198 2.428", "H 2.358 1.852 0.042", "H 0.957 2.960 -1.067"]}, "run_times": ["search by a learned potential (OrbMol-v2) plus a model of solvation (33 atoms): 1,097 s on 32 vCPUs (AMD EPYC).", "convergence of saddles, with the descents to their ends, by B3LYP-D4 in C-PCM water, in PySCF, 6 runs (33 atoms): 1,502 to 6,056 s each on 16 vCPUs (AMD EPYC, Intel Xeon).", "relaxation of the lowest candidates by B3LYP-D4 in C-PCM water, in PySCF, 3 runs (33 atoms): 775 to 978 s each on 16 vCPUs (AMD EPYC, Intel Xeon).", "vibrations by B3LYP-D4 in C-PCM water, in PySCF, 5 runs (33 atoms): 874 to 1,264 s each on 32 vCPUs (AMD EPYC, Intel Xeon).", "def2-TZVPD single points in PySCF, in four functionals in SMD water, and in ωB97M-V also in C-PCM and a vacuum, 8 runs (33 atoms): 781 to 1,400 s each on 8 vCPUs (AMD EPYC, Intel Xeon).", "search by a learned potential (OrbMol-v2) plus a model of solvation, 3 runs (15 to 18 atoms): 61 to 634 s each on 16 vCPUs (AMD EPYC).", "relaxation of the lowest candidates by B3LYP-D4 in C-PCM water, in PySCF, 4 runs (8 to 18 atoms): 30 to 351 s each on 4 vCPUs (AMD EPYC).", "vibrations by B3LYP-D4 in C-PCM water, in PySCF, 3 runs (15 to 18 atoms): 181 to 227 s each on 16 vCPUs (AMD EPYC).", "search by a learned potential (OrbMol-v2) plus a model of solvation, 2 runs (8 to 9 atoms): 22 to 279 s each on 4 vCPUs (AMD EPYC).", "vibrations by B3LYP-D4 in C-PCM water, in PySCF, 2 runs (8 to 9 atoms): 50 to 58 s each on 4 vCPUs (AMD EPYC).", "relaxation of the lowest candidates by B3LYP-D4 in C-PCM water, in PySCF (16 atoms): 280 s on 8 vCPUs (Intel Xeon).", "def2-TZVPD single points in PySCF, in four functionals in SMD water, and in ωB97M-V also in C-PCM and a vacuum, 5 runs (8 to 18 atoms): 44 to 325 s each on 4 vCPUs (AMD EPYC)."]}